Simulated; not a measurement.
{"formula": "LuZn", "space_group": "Pm-3m", "property": "relaxed structure and formation energy", "method": {"name": "r²SCAN", "program": "dft", "known_error": "On alloys and other crystals with few anions or none in our tests, it missed measured formation enthalpies by 0.05 eV per atom and volumes by 1.5% on average. Its competing phases and elements may have used one too. Put on one zero, their energies agreed within 0.13 meV per atom in nine of ten, but about one magnetic run in fifty ended in another state."}, "notes": ["A learned potential took the relaxation's first steps, and DFT finished it. No distortion of lower symmetry was looked for, except any that an order of spins or orbitals brings, so the crystal may be unstable against one.", "The hull is built from a list of measured and predicted phases of these elements, in the same method. Most of those were relaxed by a learned potential and then loosely by DFT, which in a few left the potential's cell as it was.", "The states at the Fermi level are averaged over about 0.1 eV.", "The formation energy is relative to hcp Lu (ferromagnetic in r²SCAN, unlike the real metal; the moments lower it by about 25 meV per atom) and hcp Zn.", "Our list of phases has no other structure of this formula, so none was compared."], "values": {"formation_energy_eV_per_atom": -0.38, "energy_above_hull_meV_per_atom": 0, "cohesive_energy_eV_per_atom": 3.28, "band_gap_eV": 0.0, "states_at_fermi_level_per_eV_per_atom": 0.63, "unenhanced_sommerfeld_coefficient_mJ_per_K2_per_mol_of_atoms": 1.48, "density_g_per_cm3": 9.63, "volume_Å3_per_atom": 20.71, "magnetic_order": "none", "dimensions_of_bonding": 3, "is_polar": false, "nearest_neighbours_Å": {"Lu–Zn": 3.0}, "neighbours": {"Lu": "8 Zn at 3.00 Å and 6 Lu at 3.46 Å", "Zn": "8 Lu at 3.00 Å [cube]"}, "shortest_distances_of_other_pairs_Å": {"Zn–Zn": 3.46}, "lowest_mixture_of_other_formulas": [{"formula": "LuZn2", "space_group": "Imma", "share_of_atoms": 0.75, "formation_energy_eV_per_atom": -0.419, "structure_is_from": "the Materials Project"}, {"formula": "Lu", "share_of_atoms": 0.25}], "energy_above_that_mixture_meV_per_atom": -66}, "measured": ["Measured at an unlisted temperature: a = 3.491 Å (Iandelli and Palenzona, Journal of the Less-Common Metals 9, 1, 1965; COD 1523860). The relaxed volume is 2.6% smaller.", "Measured: volume 21.27 Å³/atom (diffraction)."], "structure": {"cell": {"a": 3.46}, "sites": [["Lu", "1a", 0, 0, 0], ["Zn", "1b", 0.5, 0.5, 0.5]], "relaxed_in": "r²SCAN", "before_relaxation": {"source": "a measured one from the Crystallography Open Database", "space_group": "Pm-3m", "cell": {"a": 3.491}, "sites": [["Lu", "1a", 0, 0, 0], ["Zn", "1b", 0.5, 0.5, 0.5]]}}, "notes_on_the_results": {"notes": ["The relaxed crystal is itself among the listed phases, one from the Materials Project, and the Materials Project or the COD lists a sample in its space group.", "No lower state came from starting with parallel or opposed spins."]}, "run_times": {"relaxation_and_ground_state": ["r²SCAN single point, 10 runs: from 4 s (2 atoms, 1,458 k-points, light settings) to 9 s (4 atoms, 864 k-points, spin-polarised, light settings) on 4 vCPUs (AMD EPYC), summing to 59 s.", "r²SCAN relaxation, 2 runs (2 atoms, 4 steps): 6 s (2,000 k-points) and 8 s (5,324 k-points) on 4 vCPUs (AMD EPYC).", "r²SCAN single point with band energies (2 atoms, 11×11×11 k-mesh, bands at 190 k-points): 5 s on 4 vCPUs (AMD EPYC).", "Together these used 5.2 vCPU-minutes."]}}